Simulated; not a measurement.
{"material": "amorphous SiO₂/largely crystalline HfO₂ with an oxide layer of 50% C and 50% Gd", "family": "dipole layers between amorphous silica and largely crystalline hafnia", "design": {"dopant": "Gd", "codopant": "C", "share": 50}, "added_cations_1e14_per_cm2": {"C": 3.63, "Gd": 3.63}, "method": "Learned potentials made this structure. NEP89 quenched the two films, and PET-MAD relaxed them, and then, with every mass set to 25 u, melted the middle of the stack at 5000 K, held it at 3200 K for 4.5 ps, cooled it to 1400 K in 9 ps and then to 100 K, and relaxed it. r²SCAN in VASP at 420 eV (PAW, Γ point, dipole correction) then relaxed it for up to 12 steps, towards 0.12 eV/Å. Atoms tagged 0 stayed where the potentials put them, and those tagged 2 moved as one body. A threshold shift is the vacuum step of a blank, which is the same stack with a layer of HfO₂, less this stack's. The learned potential is poor for open 4f shells, so it melted Y in place of Gd, and only the DFT relaxation tells the two apart. There Gd is trivalent, with its 4f electrons held in the core, so their levels are left out of the gap. In trials with C alone, no chain of bonds joined the silica to the hafnia in 12 of 16 cells. The shift of such a cell is that of two separate faces with the oxide between them, and not of a bonded gate stack. About half of the carbon was free CO₂. Our DFT code has no PAW file of Eu, Gd or Yb with 4f in the core, so VASP calculated these cells. The undoped ones are our DFT code's.", "check_against_measurements": "This method missed its check: for six elements, differences between mean shifts were 0.32 V off, where 0.25 was allowed and predicting no change gives 0.44. That supports a large change's direction, and not its size. The other quantities are unchecked. No measured shift was compared for C. Measured with Gd alone, in other stacks: about −0.35 V from a cap of unknown dose, though +0.11 V without the gate's silicon overlayer (Caraveo-Frescas et al., Applied Physics Letters, 2012).", "limits": "There is no silicon channel, gate metal or fixed charge, and the layer was put at the interface by hand. The potentials have no explicit long-range electrostatics. PET-MAD's energies favour large dipoles more than r²SCAN's do, so it probably exaggerates differences between layers. The slab's free faces can set its gap. The melt's height is fixed by an assumed volume for each oxide, which the added thickness mostly repeats.", "note": "This is one small glass. Its step scatters from glass to glass by 0.6 to 1.2 V, depending on the layer, so only the mean of many is a prediction. A state's shares are of its weight inside VASP's PAW spheres, and another division would give other shares.", "zero_of_the_shifts": "The blank only adds HfO₂ to HfO₂, which should shift nothing, yet its vacuum step lies 0.26 ± 0.05 V from that of the stack with no layer, for an unknown cause. So the zero of these shifts is unsure by about that much, and those from the blank were mostly more negative than the measured ones.", "threshold_shift_of_all_cells_V": {"mean": -0.53, "standard_error": 0.09, "cells": 125, "mean_from_the_stack_with_no_layer": -0.276}, "r2SCAN": {"vacuum_step_hafnia_less_silica_eV": -2.278, "slab_gap_eV": 3.895, "highest_filled_state_shares": {"O": 0.94, "Si": 0.01, "Hf": 0.01, "C": 0.0, "Gd": 0.05}, "lowest_empty_state_shares": {"O": 0.14, "Si": 0.0, "Hf": 0.85, "C": 0.0, "Gd": 0.01}, "threshold_shift_V": 0.453, "largest_force_left_eV_per_angstrom": 0.32, "dopants": {"C": {"effective_coordination_number": 2.69, "oxygen_bond_angstrom": 1.256, "share_of_its_oxygens_on_Si": 0.0, "share_of_its_oxygens_on_Hf": 0.36}, "Gd": {"effective_coordination_number": 5.21, "oxygen_bond_angstrom": 2.289, "share_of_its_oxygens_on_Si": 0.33, "share_of_its_oxygens_on_Hf": 0.33}}, "Si_O_Si_bridges": 45, "oxygens_on_one_Si": 6, "O_O_bonds": 0}, "structure_from_the_learned_potentials": {"cell_angstrom": [10.5, 10.5, 30.0], "elements": "O Si O O O O O O Si Si O O O Si O O O Si O O Si O O O Si Si O Si Si Si Si O O O O O O Si Si O Si O Si O O O O O Si Si O O O Si O O O Si O O Si O Si O O Si Si O O O O O Hf O O O Hf O O O O O O O O O Hf O Hf O O O O O O O Hf O O O O O Hf O Hf O O O Hf O Hf Hf Hf O O O Hf O Hf Hf O O O Hf Hf O Hf O Hf O O Hf O O O Hf O Hf Hf Hf O Hf O O C O C O Gd C O O O O O C O Gd O O O O O Gd Gd O", "tags": "1100001100011111010100011011000110001000100101011100010010010101011010002121112222112222121221221112211112122222121211112112212221221111121221111111111111111111111111", "positions_angstrom": [[9.073, 4.136, 12.705], [0.856, 1.05, 9.485], [7.84, 9.416, 5.818], [8.157, 5.403, 7.608], [1.144, 0.239, 6.065], [3.814, 4.537, 5.806], [6.507, 8.734, 10.516], [6.722, 0.865, 9.865], [5.002, 1.686, 6.34], [2.759, 5.348, 6.768], [5.724, 2.92, 5.595], [5.468, 10.112, 12.459], [4.407, 10.169, 10.062], [6.516, 8.867, 12.16], [7.119, 4.986, 11.504], [9.168, 6.674, 12.004], [7.448, 3.324, 9.116], [8.784, 5.16, 11.53], [1.737, 1.59, 8.187], [2.913, 9.43, 12.236], [8.158, 5.497, 5.98], [0.932, 2.723, 5.867], [3.029, 6.828, 6.187], [9.288, 4.942, 10.001], [9.397, 8.268, 11.827], [9.995, 9.21, 8.87], [9.599, 8.534, 10.256], [1.924, 2.104, 12.015], [6.322, 9.556, 6.384], [4.019, 7.942, 6.802], [8.679, 4.283, 8.658], [5.046, 5.654, 10.228], [5.756, 5.613, 14.89], [1.177, 5.092, 6.667], [6.14, 9.698, 8.002], [0.122, 8.522, 5.822], [1.148, 0.849, 12.787], [4.744, 5.787, 8.664], [5.435, 4.437, 6.049], [9.903, 0.354, 8.92], [5.597, 4.448, 11.181], [5.652, 0.36, 5.724], [0.051, 3.935, 6.445], [5.118, 4.152, 12.686], [9.838, 3.474, 7.84], [5.333, 3.09, 10.328], [8.956, 8.503, 7.858], [1.331, 10.264, 10.414], [1.37, 9.92, 12.026], [6.226, 2.281, 9.249], [4.578, 7.365, 8.239], [5.369, 8.294, 5.97], [9.338, 4.465, 5.491], [5.08, 7.012, 14.251], [8.583, 6.984, 5.58], [2.973, 9.179, 6.712], [1.068, 2.255, 10.582], [1.333, 9.26, 6.669], [5.412, 1.902, 7.886], [3.446, 1.441, 11.774], [9.041, 8.372, 6.236], [6.028, 7.586, 13.03], [1.845, 1.586, 6.567], [8.112, 9.055, 12.47], [5.596, 4.886, 7.611], [4.059, 10.44, 11.645], [5.951, 9.946, 9.576], [3.397, 1.702, 6.158], [0.27, 8.832, 12.502], [3.217, 5.222, 8.351], [0.969, 8.95, 8.225], [6.674, 5.241, 5.35], [6.448, 7.838, 24.223], [6.767, 2.191, 14.862], [10.404, 6.099, 24.597], [1.262, 9.423, 20.496], [5.442, 0.874, 20.509], [9.33, 2.545, 21.009], [2.346, 9.595, 24.644], [5.151, 9.587, 24.593], [2.665, 4.34, 22.82], [10.445, 4.351, 22.633], [6.517, 9.481, 20.527], [4.051, 2.6, 20.974], [2.347, 6.09, 24.638], [7.92, 0.841, 22.832], [6.446, 0.838, 24.22], [7.592, 9.592, 24.65], [0.281, 4.348, 20.441], [10.451, 0.842, 22.636], [4.114, 0.885, 18.966], [10.397, 2.602, 24.587], [2.67, 0.84, 22.829], [1.877, 7.823, 15.95], [5.201, 7.832, 22.635], [7.923, 7.845, 22.839], [2.812, 9.762, 19.195], [4.186, 4.09, 18.885], [7.023, 9.144, 17.578], [5.194, 4.337, 22.627], [2.34, 2.594, 24.639], [8.637, 5.075, 15.37], [2.767, 2.59, 19.342], [9.282, 9.662, 20.984], [5.242, 9.418, 16.882], [10.453, 7.856, 22.644], [1.36, 2.606, 20.833], [7.917, 4.346, 22.827], [3.785, 6.089, 23.11], [7.588, 2.592, 24.638], [9.035, 6.095, 23.123], [1.197, 4.344, 24.216], [8.232, 5.95, 19.092], [5.2, 0.834, 22.632], [9.032, 7.882, 19.104], [5.15, 6.083, 24.589], [5.19, 7.843, 20.501], [10.245, 1.96, 15.773], [10.475, 7.828, 20.552], [7.999, 2.586, 19.475], [5.146, 2.59, 24.586], [9.304, 0.897, 19.014], [6.81, 1.004, 18.978], [1.203, 7.845, 24.227], [1.197, 0.844, 24.221], [4.149, 6.11, 20.981], [3.786, 9.591, 23.115], [7.593, 6.088, 24.648], [9.03, 2.595, 23.113], [6.559, 2.651, 20.877], [10.402, 9.603, 24.608], [3.781, 2.591, 23.109], [1.602, 0.904, 18.952], [5.121, 8.112, 15.481], [3.959, 9.612, 20.958], [8.009, 9.768, 19.184], [1.446, 3.975, 18.703], [6.443, 4.339, 24.215], [0.192, 0.824, 20.502], [9.039, 9.595, 23.127], [2.671, 7.843, 22.832], [5.364, 4.393, 20.454], [7.541, 6.007, 17.087], [9.25, 6.042, 20.989], [0.837, 2.265, 15.727], [9.297, 4.215, 19.084], [2.174, 8.539, 16.89], [2.078, 3.435, 12.858], [1.547, 5.885, 17.581], [5.757, 1.949, 15.584], [6.799, 4.2, 18.843], [3.647, 6.554, 13.733], [1.746, 8.213, 18.124], [1.036, 6.238, 19.89], [6.521, 6.371, 20.056], [8.66, 5.678, 16.454], [5.481, 0.764, 16.006], [7.219, 4.177, 13.816], [2.948, 9.606, 16.91], [3.232, 5.23, 16.422], [9.741, 5.962, 17.108], [1.972, 2.601, 15.722], [4.965, 2.936, 15.92], [5.251, 4.854, 17.021], [3.439, 4.501, 14.142], [4.498, 8.456, 18.662]]}, "structure_after_r2SCAN": {"cell_angstrom": [10.5, 10.5, 30.0], "elements": "O Si O O O O O O Si Si O O O Si O O O Si O O Si O O O Si Si O Si Si Si Si O O O O O O Si Si O Si O Si O O O O O Si Si O O O Si O O O Si O O Si O Si O O Si Si O O O O O Hf O O O Hf O O O O O O O O O Hf O Hf O O O O O O O Hf O O O O O Hf O Hf O O O Hf O Hf Hf Hf O O O Hf O Hf Hf O O O Hf Hf O Hf O Hf O O Hf O O O Hf O Hf Hf Hf O Hf O O C O C O Gd C O O O O O C O Gd O O O O O Gd Gd O", "tags": "1100001100011111010100011011000110001000100101011100010010010101011010002121112222112222121221221112211112122222121211112112212221221111121221111111111111111111111111", "positions_angstrom": [[9.108, 4.204, 12.729], [0.85, 1.047, 9.47], [7.84, 9.416, 5.818], [8.157, 5.403, 7.608], [1.144, 0.239, 6.065], [3.814, 4.537, 5.806], [6.521, 8.79, 10.5], [6.744, 0.884, 9.855], [5.002, 1.686, 6.34], [2.759, 5.348, 6.768], [5.724, 2.92, 5.595], [5.506, 10.255, 12.411], [4.406, 10.217, 10.044], [6.551, 9.003, 12.121], [7.13, 4.966, 11.503], [9.122, 6.722, 11.996], [7.448, 3.324, 9.116], [8.798, 5.192, 11.522], [1.737, 1.59, 8.187], [2.952, 9.485, 12.242], [8.158, 5.497, 5.98], [0.932, 2.723, 5.867], [3.029, 6.828, 6.187], [9.29, 4.948, 10.0], [9.41, 8.306, 11.83], [9.995, 9.21, 8.87], [9.617, 8.548, 10.262], [1.872, 2.121, 11.975], [6.322, 9.556, 6.384], [4.019, 7.942, 6.802], [8.679, 4.283, 8.658], [5.07, 5.663, 10.22], [5.668, 5.789, 14.728], [1.177, 5.092, 6.667], [6.14, 9.698, 8.002], [0.122, 8.522, 5.822], [1.139, 0.862, 12.783], [4.744, 5.787, 8.664], [5.435, 4.437, 6.049], [9.903, 0.354, 8.92], [5.596, 4.452, 11.164], [5.652, 0.36, 5.724], [0.051, 3.935, 6.445], [5.071, 4.199, 12.661], [9.838, 3.474, 7.84], [5.332, 3.088, 10.325], [8.956, 8.503, 7.858], [1.349, 10.278, 10.417], [1.394, 9.93, 12.028], [6.225, 2.289, 9.236], [4.578, 7.365, 8.239], [5.369, 8.294, 5.97], [9.338, 4.465, 5.491], [4.989, 7.17, 14.094], [8.583, 6.984, 5.58], [2.973, 9.179, 6.712], [1.004, 2.259, 10.561], [1.333, 9.26, 6.669], [5.412, 1.902, 7.886], [3.409, 1.496, 11.739], [9.041, 8.372, 6.236], [6.039, 7.749, 12.992], [1.845, 1.586, 6.567], [8.147, 9.153, 12.445], [5.596, 4.886, 7.611], [4.064, 10.515, 11.619], [5.948, 9.983, 9.555], [3.397, 1.702, 6.158], [0.3, 8.832, 12.506], [3.217, 5.222, 8.351], [0.969, 8.95, 8.225], [6.674, 5.241, 5.35], [6.242, 8.371, 23.967], [6.592, 2.438, 15.049], [10.198, 6.633, 24.341], [1.029, 9.945, 20.234], [5.22, 1.396, 20.266], [9.114, 3.075, 20.772], [2.14, 10.129, 24.388], [4.945, 10.12, 24.337], [2.458, 4.874, 22.564], [10.239, 4.884, 22.377], [6.279, 9.999, 20.262], [3.838, 3.124, 20.754], [2.14, 6.623, 24.382], [7.714, 1.374, 22.576], [6.24, 1.372, 23.964], [7.386, 10.125, 24.394], [0.058, 4.869, 20.203], [10.245, 1.376, 22.38], [3.864, 1.415, 18.785], [10.19, 3.136, 24.331], [2.464, 1.374, 22.573], [1.695, 8.289, 15.706], [4.995, 8.366, 22.379], [7.717, 8.379, 22.583], [2.575, 10.293, 18.954], [3.94, 4.592, 18.707], [6.756, 9.594, 17.392], [4.988, 4.87, 22.371], [2.134, 3.128, 24.383], [8.542, 5.329, 15.314], [2.529, 3.101, 19.151], [9.055, 10.196, 20.74], [4.987, 9.663, 16.646], [10.247, 8.39, 22.388], [1.134, 3.116, 20.625], [7.711, 4.88, 22.571], [3.578, 6.623, 22.854], [7.381, 3.125, 24.382], [8.829, 6.629, 22.867], [0.99, 4.877, 23.96], [8.011, 6.493, 18.881], [4.994, 1.367, 22.376], [8.797, 8.414, 18.88], [4.943, 6.616, 24.333], [4.963, 8.361, 20.267], [9.509, 2.499, 15.207], [10.259, 8.353, 20.295], [7.772, 3.112, 19.269], [4.939, 3.124, 24.33], [9.07, 1.426, 18.787], [6.586, 1.534, 18.763], [0.996, 8.379, 23.971], [0.991, 1.378, 23.965], [3.941, 6.633, 20.751], [3.58, 10.124, 22.859], [7.386, 6.622, 24.392], [8.824, 3.129, 22.857], [6.338, 3.166, 20.655], [10.196, 10.137, 24.352], [3.575, 3.124, 22.853], [1.367, 1.429, 18.732], [4.939, 8.222, 15.383], [3.728, 10.121, 20.71], [7.766, 10.29, 18.941], [1.21, 4.475, 18.516], [6.236, 4.873, 23.959], [-0.04, 1.346, 20.253], [8.833, 10.129, 22.871], [2.465, 8.376, 22.576], [5.132, 4.914, 20.233], [7.388, 6.457, 16.876], [9.023, 6.583, 20.747], [0.077, 2.944, 15.334], [9.058, 4.747, 18.871], [1.949, 9.023, 16.656], [1.981, 3.476, 12.779], [1.382, 6.35, 17.331], [5.452, 2.226, 15.567], [6.574, 4.726, 18.672], [3.598, 6.717, 13.475], [1.475, 8.738, 17.881], [0.826, 6.759, 19.71], [6.292, 6.927, 19.804], [8.526, 6.078, 16.306], [5.066, 1.038, 15.867], [7.19, 4.275, 13.798], [2.741, 10.081, 16.678], [3.061, 5.6, 16.211], [9.593, 6.46, 16.93], [1.146, 3.384, 15.521], [4.634, 3.226, 15.802], [5.09, 5.252, 16.83], [3.296, 4.665, 14.011], [4.217, 8.906, 18.441]]}, "run_times": ["melt and quench of 2 cells with the learned potential PET-MAD, 64 runs (166 atoms): 3,452 to 7,091 s each on 4 vCPUs (AMD EPYC).", "r²SCAN relaxation in VASP, 126 runs (166 atoms): 1,033 to 8,499 s each on 16 vCPUs (AMD EPYC, Intel Xeon).", "HSE06 single point in VASP, 4 runs (166 atoms): 1,476 to 3,916 s each on 16 vCPUs (AMD EPYC)."]}